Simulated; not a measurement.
{"formula": "In6WO12", "space_group": "R-3", "property": "Seebeck coefficient against doping and temperature", "of": {"carriers": "holes"}, "method": {"name": "Boltzmann equation at a constant relaxation time, on HSE06's bands with spin–orbit coupling, as our own script fitted them to its levels and r²SCAN's", "program": "The DFT code and BoltzTraP2 26.3.1", "known_error": "In our only tests with gaps over 1 eV in r²SCAN, on three oxides and TiCoSb, whose gaps reach 2.2 eV, it fell short of all 14 measured coefficients, typically by a third."}, "notes": ["BoltzTraP2 interpolated the bands from 76 k-points that symmetry leaves distinct, and misses further points near the edges by about 5 meV.", "Each mass is that of one parabolic band with as many holes and the same conductivity or Seebeck coefficient.", "The values without an axis are for grains of all orientations side by side.", "While one sign of carrier conducts, the coefficient depends on how the relaxation time changes with energy, and not on its length. The second set of values has scattering in proportion to the density of states, which in doped crystals missed measurements by more, nearly always falling short, and sometimes had the wrong sign.", "Doping only moves the Fermi level in the static crystal's bands, which is crude at 10²¹ per cm³. Phonon drag and polarons are left out, and whether the crystal can be so doped or so heated isn't calculated.", "The remaining notes are on the crystal's structure and ground state.", "The gap in r²SCAN is typically 20 to 30% too narrow, by our tests."], "caution": "Some of these results are doubtful; see the notes after them.", "values": {"net_doping_per_cm3": [1e+18, 1e+19, 1e+20, 1e+21], "seebeck_coefficient_microvolt_per_K": {"300 K": [785, 587, 389, 197], "600 K": [867, 669, 471, 275], "900 K": [918, 720, 522, 325]}, "seebeck_coefficient_with_scattering_by_density_of_states_microvolt_per_K": {"300 K": [735, 536, 338, 145], "600 K": [830, 632, 434, 240], "900 K": [902, 704, 506, 312]}, "seebeck_coefficient_by_axis_microvolt_per_K": {"a": {"300 K": [785, 587, 389, 196], "600 K": [870, 672, 474, 278], "900 K": [919, 721, 523, 326]}, "c": {"300 K": [786, 588, 390, 198], "600 K": [864, 665, 467, 271], "900 K": [917, 719, 521, 324]}}, "conductivity_over_relaxation_time_1e18_per_ohm_m_s": {"300 K": [0.0032, 0.032, 0.32, 2.9], "600 K": [0.002, 0.02, 0.2, 1.9], "900 K": [0.0016, 0.016, 0.16, 1.5]}, "conductivity_over_relaxation_time_by_axis_1e18_per_ohm_m_s": {"a": {"300 K": [0.0027, 0.027, 0.27, 2.5], "600 K": [0.0017, 0.017, 0.17, 1.6], "900 K": [0.0014, 0.014, 0.13, 1.3]}, "c": {"300 K": [0.0042, 0.042, 0.42, 3.8], "600 K": [0.0025, 0.025, 0.25, 2.4], "900 K": [0.002, 0.02, 0.2, 1.9]}}, "fermi_level_below_the_valence_band_top_eV": {"300 K": [-0.18, -0.12, -0.06, 0.0], "600 K": [-0.43, -0.31, -0.19, -0.06], "900 K": [-0.68, -0.51, -0.33, -0.14]}, "conductivity_mass_in_electron_masses": {"300 K": [8.7, 8.7, 8.8, 9.7], "600 K": [14, 14, 14, 15], "900 K": [18, 18, 18, 19]}, "seebeck_mass_in_electron_masses": {"300 K": [9.6, 9.6, 9.6, 9.3], "600 K": [9.0, 9.0, 9.0, 9.0], "900 K": [8.9, 9.0, 9.0, 8.9]}, "highest_power_factor_over_relaxation_time_1e10_W_per_m_K2_s": {"300 K": 11, "600 K": 14, "900 K": 16}, "doping_at_that_power_factor_per_cm3": {"300 K": 1e+21, "600 K": 1e+21, "900 K": 1e+21}, "seebeck_coefficient_at_that_power_factor_microvolt_per_K": {"300 K": 197, "600 K": 275, "900 K": 325}, "gap_of_these_bands_eV": 3.69}, "structure": {"cell": {"a": 9.518, "c": 8.95}, "sites": [["In", "18f", 0.0331, 0.2493, 0.6442], ["W", "3a", 0, 0, 0], ["O", "18f", 0.0167, 0.1766, 0.8813], ["O", "18f", 0.0193, 0.2186, 0.3945]], "relaxed_in": "r²SCAN", "starting_structure": "a measured one from the Crystallography Open Database"}, "ground_state": {"method": "r²SCAN", "program": "dft", "energy_above_hull_meV_per_atom": 7, "magnetic_order": "none"}, "notes_on_the_results": {"notes": ["The holes are so heavy that they may hop rather than move in bands, which the calculation assumes.", "The bands are r²SCAN's, corrected by a fit to HSE06's own levels at 36 k-points. Near the edges the fit misses a point that is left out of it by about 5 meV, on average.", "The bands have a gap of 3.69 eV, against a gap of 2.71 eV in r²SCAN with spin–orbit coupling.", "Within 0.3 eV of their top, the valence bands have maxima at the zone-boundary point k = (0, 1, 0.5) (one valley), at Γ (one valley, 0.03 eV lower), at a point near k = (0.03, 0.72, 0.47) (one valley, 0.07 eV lower), at a point near k = (0, 1, 0.3) (2 valleys, 0.08 eV lower) and further off at other points. Here k is in the reciprocal axes of the conventional cell. Valleys with a barrier of under 15 meV between them count as one.", "The highest power factor is sought among the dopings of 10¹⁷ to 10²¹ per cm³ that give the coefficient the carriers' own sign, and leave the Fermi level within 0.5 eV of the gap. At 300, 600 and 900 K it is still rising at one of those limits."]}, "run_times": {"this_property": ["r²SCAN+SOC single point with band energies, 4 runs (19 atoms, 54 k-points): from 46 s (bands at 6 k-points) to 2.8 min (bands at 65 k-points) on 16 vCPUs, summing to 6.0 min.", "Gaussian-process model of a hybrid's correction to the bands, 3 runs: 1 to 2 s each on 4 vCPUs (AMD EPYC), summing to 5 s.", "HSE06+SOC single point with band energies, 4 runs (19 atoms, 3×3×3 k-mesh, light settings): from 3.0 min (bands at 6 k-points) to 9.2 min (bands at 9 k-points) on 32 vCPUs, summing to 23 min.", "BoltzTraP2, band interpolation and Boltzmann transport (19 atoms, 17 bands, 76 irreducible k-points): 7 s on 4 vCPUs (AMD EPYC).", "BoltzTraP2, band interpolation and search for valleys (19 atoms, 17 bands, 76 irreducible k-points): 3 s on 4 vCPUs (AMD EPYC).", "Together these used 14 vCPU-hours."]}}